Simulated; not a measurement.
{"formula": "Mg4Pd3", "space_group": "R-3", "property": "electric field gradients and quadrupole couplings", "method": {"name": "r²SCAN", "program": "our DFT code", "known_error": "In our tests on 74 crystals, 83 quadrupole couplings of various elements lay typically 10% from the measured ones, and within 25% four times in five, though small ones can be far off."}, "notes": ["The gradients are for atoms at rest. Vzz is the tensor's principal value of largest size. A coupling is the size of eQVzz/h, for the isotope's tabulated quadrupole moment Q (Stone, IAEA, INDC(NDS)-0833, 2021). A site's number counts its element's sites in the structure's order.", "The gradient at Pd is what is left of large parts that cancel. In our repeats of gradients over 0.3 × 10²¹ V/m² that passed our other checks, our DFT code's and VASP's sizes differed by over a quarter at 3 of 36 sites of Pd and 12 of 55 of Pt."], "caution": "Some of these results are doubtful; see the notes after them.", "structure": {"cell": {"a": 11.946, "c": 5.556}, "sites": [["Mg", "3a", 0, 0, 0], ["Mg", "3b", 0, 0, 0.5], ["Mg", "18f", 0.051, 0.2505, 0.1757], ["Pd", "18f", 0.05, 0.2323, 0.6797]], "relaxed_in": "r²SCAN", "starting_structure": "a calculated one from the Alexandria database"}, "values": {"sites": {"Mg1": {"Vzz_1e21_V_per_m2": -0.1, "asymmetry": 0.0, "Vzz_axis": "along c (towards a neighbouring Mg)", "isotope": "25Mg", "quadrupole_coupling_size_MHz": 0.487, "highest_NQR_line_MHz": 0.146}, "Mg2": {"Vzz_1e21_V_per_m2": 1.09, "asymmetry": 0.0, "Vzz_axis": "along c (towards a neighbouring Mg)", "isotope": "25Mg", "quadrupole_coupling_size_MHz": 5.25, "highest_NQR_line_MHz": 1.58}, "Mg3": {"Vzz_1e21_V_per_m2": 0.48, "asymmetry": 0.13, "Vzz_axis": "along its bonds to Mg and Pd", "isotope": "25Mg", "quadrupole_coupling_size_MHz": 2.32, "highest_NQR_line_MHz": 0.694}, "Pd": {"Vzz_1e21_V_per_m2": 2.43, "asymmetry": 0.9, "isotope": "105Pd", "quadrupole_coupling_size_MHz": 38.7, "highest_NQR_line_MHz": 10.4}}}, "ground_state": {"method": "r²SCAN", "program": "our DFT code", "energy_above_hull_meV_per_atom": 19, "magnetic_order": "none"}, "notes_on_the_results": {"notes": ["At Mg1, a coarser mesh of k-points changes the gradient by 19%.", "At Pd, a coarser mesh of k-points may change the gradient by up to a quarter, or by 0.04 × 10²¹ V/m² where it is small.", "Where the asymmetry is near 1, Vzz's sign and axis say little."]}, "run_times": {"this_property": ["Our DFT code, r²SCAN single point with electric field gradients, 2 runs (14 atoms): 8 s (490 k-points) and 18 s (972 k-points) on 16 vCPUs (AMD EPYC)."]}}